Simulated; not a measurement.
{"formula": "Ni2Ir", "space_group": "P-3m1", "property": "Mössbauer parameters", "of": {"nucleus": "193Ir"}, "method": {"name": "r²SCAN", "program": "dft", "known_error": "These runs use the DFT code's usual PAW data, as the ground state did."}, "notes": ["The hyperfine field rests on the calculated magnetic order, leaves out its orbital and dipolar parts, which can be as large, and isn't given as a value. It has hardly been tested at this nucleus, and may be several times off.", "Spin–orbit coupling is left out, which can move the gradients at and beside Ir. In our tests it moved some heavy elements' by next to nothing, and Bi's in Bi₂Se₃ by over half.", "The gradients are those of the magnetic state, whose order, uneven filling of the orbitals or slight distortion can give a site a gradient or an asymmetry that the structure's symmetry forbids.", "The remaining notes are on the crystal's structure and ground state.", "r²SCAN can give a metal moments that are too large, or that the real one lacks, and can choose the wrong order."], "structure": {"cell": {"a": 2.615, "c": 6.168}, "sites": [["Ni", "2d", "1/3", "2/3", 0.342], ["Ir", "1a", 0, 0, 0]], "relaxed_in": "r²SCAN", "starting_structure": "a calculated one from the Alexandria database"}, "values": {"sites": {"Ir": {"isomer_shift_mm_per_s": 0.84, "quadrupole_splitting_mm_per_s": 1.2, "Vzz_1e21_V_per_m2": 7.79, "asymmetry": 0, "Vzz_axis": "along c", "contact_hyperfine_field_T": null}}}, "ground_state": {"method": "r²SCAN", "program": "dft", "energy_above_hull_meV_per_atom": 65, "magnetic_order": "ferromagnetic"}, "notes_on_the_results": {"notes": ["The parameters are for atoms at rest. Velocities are for the γ ray of 73 keV. The splitting has the sign of eQVzz, for the ground level's tabulated quadrupole moment Q of +751 mb (Stone, IAEA, INDC(NDS)-0833, 2021).", "At Ir, a coarser mesh of k-points changes the quadrupole splitting by 0.07 mm/s.", "At Ir the calculation gives a contact hyperfine field of −21.5 T, counted as positive along the crystal's net spin moment.", "By Löwdin's projections in the DFT code, Ir's d orbitals hold 7.98 electrons, and dxy + dx²−y² − (dxz + dyz)/2 − dz² is −0.23, with z along the axis of Vzz. These counts move charge from anions to cations, so they compare only between sites with like neighbours, and to about 0.03 electron. A positive imbalance makes Vzz more positive, but uneven p orbitals, which aren't counted, often outweigh it.", "The isomer shift is against Ir metal, from the density at the nucleus by a straight line that is fitted to the measured shifts of 7 sites. So few sites make the known error itself unsure, and five of them are complex ions, which we calculated in salts of our own choice.", "The remaining notes are on the crystal's structure and ground state.", "Another structure of this formula, one from Alexandria in space group Cmcm, lies 19 meV per atom below the crystal."]}, "run_times": {"this_property": ["r²SCAN single point with electric field gradients (3 atoms, 30,375 k-points, spin-polarised): 2.8 min on 16 vCPUs (Intel Xeon).", "r²SCAN single point with electric field gradients on a coarser k-mesh as a check (3 atoms, 11,979 k-points, spin-polarised): 3.9 min on 4 vCPUs (Intel Xeon).", "r²SCAN single point (3 atoms, 7,056 k-points, spin-polarised): 4.0 min on 4 vCPUs (Intel Xeon).", "Together these used 76 vCPU-minutes."]}}